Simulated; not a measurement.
{"formula": "Y2AgGa8", "space_group": "P4/mmm", "property": "optical response and colour of a metal", "method": {"name": "r²SCAN", "program": "dft", "known_error": "In our tests on 21 metals, its reflectance near 633 nm missed the measured one by 4 percentage points in the median, but by 19 to 28 in copper, TiN and AuAl₂, and in an earlier test by 38 in VN."}, "notes": ["The spectrum is that of independent particles, without local fields or spin–orbit coupling. The free electrons' damping isn't calculated, but taken as 0.1 eV. The transitions between bands are smeared by 0.1 eV, and their lifetimes, which would smooth peaks and dips, are left out.", "A reflectance is a flat surface's at normal incidence, and the colour is that of its mirror reflection in daylight. They and ε are means over polarisations. The film is free-standing and has that mean ε, and the sunlight is AM1.5G. The sphere is far smaller than the wavelength, and a value for a range is a mean over photon energy.", "The lowest plasmon is taken as the first energy at which ε₁ rises through zero with an ε₂ under 2, or under 5 if that zero is sharp. The strongest peak of energy loss can lie far higher. Over 8 eV ε₁ often grazes zero, so the plasmon can be many eV wide, and another zero could have counted. Its energy hasn't been tested against measurement."], "structure": {"cell": {"a": 4.368, "c": 11.094}, "sites": [["Y", "2g", 0, 0, 0.3146], ["Ag", "1a", 0, 0, 0], ["Ga", "2e", 0, 0.5, 0.5], ["Ga", "2h", 0.5, 0.5, 0.3059], ["Ga", "4i", 0, 0.5, 0.1314]], "relaxed_in": "r²SCAN", "starting_structure": "a calculated one from the Alexandria database"}, "values": {"unscreened_plasma_energy_of_free_electrons_eV": 5.36, "least_unscreened_plasma_energy_over_polarisations_eV": 4.3, "polarisation_of_plasmon_and_onset": "across c", "lowest_plasmon_eV": 13.91, "interband_onset_eV": null, "reflectance_percent": {"450 nm": 70, "550 nm": 70, "633 nm": 69, "650 nm": 68}, "permittivity_at_633_nm": {"ε1": -13, "ε2": 33}, "interband_ε2": {"0.5 eV": 126, "0.75 eV": 63, "1 eV": 43, "1.25 eV": 39, "1.5 eV": 33, "2 eV": 32, "3 eV": 14, "5 eV": 5.7}, "plasmonic_quality_−ε1/ε2_at_633_nm": 0.4, "colour_CIELAB": {"L*": 87, "a*": -1, "b*": 0, "C*": 1}, "sunlight_absorbed_by_an_opaque_piece_percent": 27, "daylight_through_a_10_nm_film_percent": 14, "width_of_hyperbolic_range_eV": 0.0, "absorption_of_a_small_sphere_in_water_um2_per_um3": {"400 to 700 nm": 10, "700 to 1350 nm": 3.3}, "mean_interband_ε2_from_800_to_2500_nm": 53}, "ground_state": {"method": "r²SCAN", "program": "dft", "energy_above_hull_meV_per_atom": 86, "magnetic_order": "none"}, "notes_on_the_results": {"notes": ["The free electrons' plasma energy is 5.36 eV (5.8 across c and 4.3 along c). The plasmon is given for light polarised across c, where the crystal conducts best. With the transitions between bands, the lowest plasmon lies at 13.91 eV, where that polarisation's ε₁ rises through zero and ε₂, with the free electrons' part, is 0.26.", "For light polarised across c, the ε₂ of the transitions between bands is already over 1 at 0.3 eV, the lowest energy that is looked at, so no onset is given. A clear window, in which it stays under 1 just above the plasmon, is looked for only where the plasmon lies under 5 eV.", "At 633 nm, depending on the polarisation, it reflects 68% across c and 71% along c, a contrast of 3 points.", "The absorption of a small sphere of it in water has no strong, clear peak between 0.5 and 5 eV, but rises to 88 μm² per μm³ by 5 eV. The sphere's plasmon needs ε₁ near −3.5 and a small ε₂.", "From 1.08 eV to 1.13 eV, ε₁ is negative for one polarisation and positive for another. But to count as hyperbolic it has to be larger in size than ε₂ in both, and no such range is 0.05 eV wide. Within that stretch it comes nearest at 1.12 eV, where ε is −36 + 34i across c and 0.51 + 59i along c."]}, "run_times": {"this_property": ["r²SCAN single point with independent-particle optics (11 atoms, 294 k-points, 147-point k-mesh for the optics, 146 bands, k·p interpolation between the k-points): 78 s on 4 vCPUs (AMD EPYC)."]}}